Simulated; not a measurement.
{"reaction": "SnMeCl3 → SnCl3 + Me", "what": "Loss of Me from trichloro(methyl)tin as a radical, in the gas", "ligands": {"Me": "methyl"}, "about": "Each species is calculated as one uncharged molecule in vacuum, in its lowest form found, whatever its form in a real solid, liquid or vapour. Molecules are chosen to fill series, and some have never been made.", "series": ["Loss of Me from MMeCl3 as a radical, in the gas", "Loss of X from SnCl3X as a radical, in the gas", "Loss of Me from SnMeZ3 as a radical, in the gas", "Loss of Me from SnMeₙCl₄₋ₙ as a radical, in the gas"], "method": {"program": "The DFT code, in Gaussian basis sets, with all electrons and scalar relativity (X2C).", "structures": "Shapes, conformers and spins were searched with the learned potential OrbMol-v2. The lowest few of each spin were then relaxed in PBE0-D3(BJ), which also gave the harmonic vibrations. That used x2c-TZVPPall on C and H, and the energies' basis on other atoms.", "energies": "Single points on those structures, each with a search for lower electronic states, in x2c-TZVPPall (quadruple zeta from K on) with added diffuse functions, and with no counterpoise correction. Open shells are unrestricted, and so is a singlet where that lowers it. Each species has the spin that is lowest in ωB97M-V, which is the main method. ωB97M(2) is a double hybrid.", "CCSD(T)": "On restricted Hartree–Fock orbitals, in x2c-TZVPPall, plus MP2's change on going to x2c-QZVPPall with added diffuse functions. Hf to Hg instead have cc-pwCVTZ-PP and cc-pwCVQZ-PP, with core potentials. The valence is correlated, with any shells just under it, and the rest is frozen. It isn't extrapolated to a complete basis.", "thermal_terms": "An ideal gas at 1 bar, of rigid rotors with PBE0-D3(BJ)'s unscaled harmonic vibrations. The entropy of modes under about 100 cm⁻¹ is damped by Grimme's formula. Only one conformer counts, so entropies and free energies of floppy molecules are rough. All the methods share these terms, and the spin–orbit shift.", "charges_and_bond_orders": "Intrinsic charges and spin populations come from the DFT code's own form of intrinsic atomic orbitals, and bond orders are Wiberg–Mayer indices in similar orbitals.", "spin_orbit_coupling": "Its shift is that of self-consistent two-component PBE0, in a triple-zeta basis with spin–orbit core potentials on heavy atoms. A light degenerate radical has its first-order lowering instead, and a free F, Cl or Br atom has its hydride's shift plus that lowering (an atom's from the DFT code's built-in PBE atom)."}, "check_against_measurements": "On 36 measured main-group bond enthalpies (nearly all to H, halogens or alkyls, and none of them to Ga or In), ωB97M-V is off by a mean of 10 kJ/mol (3.1%), and passes the marks that were set beforehand. Its changes between like molecules are 18% off, and 40 of the 40 clear ones have the right sign. The other methods' mean errors are PBE0-D3(BJ) 4.7% on 39, r²SCAN-D4 5.4% on 39, ωB97M(2) 3.3%, CCSD(T) 3.3% on 38. Cases that the two ωB97M functionals were probably fitted to don't count for those.", "check_of_the_search": "Of 139 random reactions that were searched again, with 2.5 times the effort and other random starts, 0 of 263 species and 2 of 32 saddles came out over 4 kJ/mol lower. The largest fall in a barrier was 41 kJ/mol (13%). The reaction enthalpies moved by a mean of 0.1 kJ/mol (0.04%). That leaves out 1 whose repeat hadn't ended.", "products_less_reactants": {"enthalpy_at_298_K_kJ_per_mol": {"ωB97M-V": 286.6, "PBE0-D3(BJ)": 275.5, "r²SCAN-D4": 256.4, "ωB97M(2)": 293.7, "CCSD(T)": 289.2}, "agreement": "The 5 values agree on its sign. They span 37 kJ/mol, or 13% of ωB97M-V's.", "its_parts_kJ_per_mol": {"ωB97M-V electronic energy": 300.7, "spin–orbit shift": 0.0, "PBE0-D3(BJ) zero-point energy": -18.1, "heating to 298 K": 4.0}, "PBE0-D3(BJ)_entropy_at_298_K_J_per_mol_K": 156, "ωB97M-V_Gibbs_energy_at_1_bar_kJ_per_mol": {"298 K": 240, "500 K": 207, "700 K": 174}, "D3(BJ)_dispersion's_part_of_PBE0's_value_kJ_per_mol": 7.5}, "the_broken_bond_in_PBE0-D3(BJ)": {"ligand": "Me", "distances_Å": {"Sn–C": 2.114}, "bond_order": 0.87, "relaxed_force_constant_N_per_m": 227, "ligand's_intrinsic_charge_e": -0.2, "ligand's_Bader_charge_e": -0.24, "electronic_energy_to_part_the_unrelaxed_fragments_kJ_per_mol": 315, "their_relaxation_afterwards_kJ_per_mol": {"the rest": -1, "the ligand": -25}}, "ceilings_on_the_rate": {"method": "A rough ceiling, as no path was searched: the equilibrium constant, times the rate at which the two products would rejoin if every collision of hard spheres 5 Å across did so, and at most kT/h. A barrier to rejoining, a change of spin or the need to line up makes the real rate lower, perhaps by powers of ten. It's the forward rate alone, in the high-pressure limit, so a small molecule at a reactor's pressure can be far slower, and a surface far faster. The rates aren't checked against measurements, and an error of 10 kJ/mol changes one 8-fold at 300 °C. The methods share their entropies, whose error can be tenfold too, and isn't in the spread.", "200 °C": {"log10_of_the_rate_per_s": {"ωB97M-V": -13.3, "PBE0-D3(BJ)": -12.1, "r²SCAN-D4": -10.0, "ωB97M(2)": -14.1, "CCSD(T)": -13.6}, "spread_across_methods_in_powers_of_ten": 4.1, "in_ωB97M-V": {"set_by": "the products' parting", "ΔH_kJ_per_mol": 286, "log10_of_the_prefactor_of_exp(−ΔH/RT)_per_s": 18.3}}, "300 °C": {"log10_of_the_rate_per_s": {"ωB97M-V": -7.8, "PBE0-D3(BJ)": -6.8, "r²SCAN-D4": -5.1, "ωB97M(2)": -8.5, "CCSD(T)": -8.1}, "spread_across_methods_in_powers_of_ten": 3.4, "in_ωB97M-V": {"set_by": "the products' parting", "ΔH_kJ_per_mol": 286, "log10_of_the_prefactor_of_exp(−ΔH/RT)_per_s": 18.2}}, "400 °C": {"log10_of_the_rate_per_s": {"ωB97M-V": -3.9, "PBE0-D3(BJ)": -3.1, "r²SCAN-D4": -1.6, "ωB97M(2)": -4.5, "CCSD(T)": -4.1}, "spread_across_methods_in_powers_of_ten": 2.9, "in_ωB97M-V": {"set_by": "the products' parting", "ΔH_kJ_per_mol": 285, "log10_of_the_prefactor_of_exp(−ΔH/RT)_per_s": 18.2}}}, "species": [{"species": "SnMeCl3", "name": "trichloro(methyl)tin", "formula": "CH3Cl3Sn", "spin": "singlet", "starts_relaxed": {"by the learned potential": 16, "by DFT, until clearly higher": 3}, "in_PBE0-D3(BJ)": {"bonds_to_the_centre": [{"ligand": "Me", "count": 1, "distances_Å": {"Sn–C": 2.114}, "bond_order": 0.87, "relaxed_force_constant_N_per_m": 227, "ligand's_intrinsic_charge_e": -0.2}, {"ligand": "Cl", "count": 3, "distances_Å": {"Sn–Cl": 2.311}, "bond_order": 0.83, "relaxed_force_constant_N_per_m": 232, "ligand's_intrinsic_charge_e": -0.37}], "angles_degrees": {"C–Sn–Cl": [112], "Cl–Sn–Cl": [107]}, "centre's_charge_e": {"intrinsic": 1.29, "Bader": 1.93}, "dipole_moment_D": 3.33, "highest_filled_level_eV": -9.09, "orbital_gap_eV": 7.03, "zero_point_energy_kJ_per_mol": 104.6, "entropy_at_298_K_J_per_mol_K": 386, "strongest_harmonic_infrared_bands_[cm⁻¹,km/mol]": [[126, 23], [368, 18], [384, 139], [551, 12], [791, 64]], "atoms_Å": "Sn 0.000 0.000 0.000; C 0.173 -1.452 -1.527; H 0.155 -2.439 -1.069; H -0.667 -1.335 -2.209; H 1.113 -1.292 -2.049; Cl 0.040 2.152 -0.842; Cl 1.723 -0.147 1.534; Cl -1.971 -0.214 1.187"}}, {"species": "SnCl3", "name": "tin trichloride", "formula": "Cl3Sn", "spin": "doublet", "⟨S²⟩_in_ωB97M-V": 0.755, "starts_relaxed": {"by the learned potential": 16, "by DFT, until clearly higher": 3}, "in_PBE0-D3(BJ)": {"bonds_to_the_centre": [{"ligand": "Cl", "count": 3, "distances_Å": {"Sn–Cl": 2.331}, "bond_order": 0.89, "relaxed_force_constant_N_per_m": 207, "ligand's_intrinsic_charge_e": -0.33}], "angles_degrees": {"Cl–Sn–Cl": [108]}, "centre's_charge_e": {"intrinsic": 1.0, "Bader": 1.58}, "centre's_intrinsic_spin_population": 0.59, "dipole_moment_D": 1.97, "highest_filled_level_eV": -7.72, "orbital_gap_eV": 2.65, "zero_point_energy_kJ_per_mol": 8.3, "entropy_at_298_K_J_per_mol_K": 348, "strongest_harmonic_infrared_bands_[cm⁻¹,km/mol]": [[118, 6], [345, 10], [366, 146]], "atoms_Å": "Sn 0.000 0.000 0.000; Cl -1.473 1.237 1.317; Cl 0.089 1.012 -2.099; Cl 2.119 0.175 0.958"}}, {"species": "Me", "name": "methyl radical", "formula": "CH3", "smiles": "[CH3]", "spin": "doublet", "⟨S²⟩_in_ωB97M-V": 0.753}], "run_times": ["search over shapes, conformers and spins, with the learned potential OrbMol-v2, 3 runs (4 to 8 atoms): 14 to 23 s each on 4 vCPUs (AMD EPYC).", "PBE0-D3(BJ) relaxations and vibrations, in the DFT code, 3 runs (4 to 8 atoms): 14 to 420 s each on 4 vCPUs (AMD EPYC, Intel Xeon).", "single points in four functionals, with PBE0's charges and bond orders, in the DFT code, 3 runs (4 to 8 atoms): 15 to 93 s each on 4 vCPUs (AMD EPYC).", "PBE0 single points without and with spin–orbit coupling, in the DFT code, 3 runs (4 to 8 atoms): 3 to 43 s each on 4 vCPUs (AMD EPYC).", "CCSD(T) in a triple-zeta basis, and MP2 in a quadruple-zeta one, in the DFT code (8 atoms): 36 s on 16 vCPUs (AMD EPYC).", "CCSD(T) in a triple-zeta basis, and MP2 in a quadruple-zeta one, in the DFT code (4 atoms): 57 s on 8 vCPUs (AMD EPYC).", "CCSD(T) in a triple-zeta basis, and MP2 in a quadruple-zeta one, in the DFT code (4 atoms): 4 s on 4 vCPUs (AMD EPYC).", "PBE0-D3(BJ) single points of the two unrelaxed fragments, in the DFT code (4 atoms): 9 s on 4 vCPUs (AMD EPYC)."]}